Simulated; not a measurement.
{"series": "Core levels of the products of the adsorption of C2H2 on hydroxylated SiO₂", "what_changes": "its form and face", "about": "These values are gathered from the members' own records, and the series may have further members that aren't given here. A pair of members is compared in the methods that have both. The methods disagree on it if two put it in opposite orders, each by more than any stated margin, and it's otherwise too close to tell if one is within that margin. Signs are counted likewise. A percentage is null where the mean size is within the margin. Agreement between methods doesn't show that they're right.", "quantities": [{"quantity": "C 1s binding energy from the clean face's vacuum level, in eV", "methods_and_checks": ["Plane-wave PAW DFT in VASP 6.6.1, as the difference of total energies with and without a core hole, corrected on a surface for the hole's periodic images. Each functional takes the same structure, which r²SCAN+rVV10 in our DFT code relaxed, mostly from a learned potential's proposal. Each element's binding energies are tied to one measured line, so the functionals' agreement on their size shows little, and it's their changes between members that test them. The runs have a frozen core, and on our test molecules r²SCAN's 2p shifts of Al, Si, P and S were on average 6 to 7% larger than all-electron PySCF's, by up to 0.6 eV, and some metals' were off by as large a share or more. A small shift whose initial- and final-state parts nearly cancel can be off by a larger one. A member with unlike atoms of an element gives the sort that its note names. Unless the quantity names an element, that atom can be of another element from one member to the next, as the one that binds comes first. Outside metals each face has its own zero, its vacuum level, so a change of binding energy between faces includes that of their potentials, and spectra wouldn't show it as it stands. Members can differ in their site and coverage, and their own records have the known errors."], "members": [{"member": "α-cristobalite SiO₂(101) with 4.9 single silanols per nm²", "note": "1s of C in C2H2, bonded to H and C, and to Si of the surface; its sort is unchecked against measurements", "r²SCAN": 289.55, "HSE06": 289.63, "PBEsol": 289.65}, {"member": "amorphous SiO₂ with 4.1 OH per nm²", "note": "1s of C in C2H2, bonded to H and C, and to O of the surface; its sort is unchecked against measurements", "r²SCAN": 292.55, "HSE06": 292.65, "PBEsol": 292.47}], "agreement": {"margin": 0.1, "all methods": {"on_each_member's_sign": {"agree": 2, "disagree": 0}, "on_each_pair's_order": {"agree": 1, "disagree": 0}}, "HSE06 against r²SCAN": {"on_each_member's_sign": {"agree": 2, "disagree": 0}, "on_each_pair's_order": {"agree": 1, "disagree": 0}, "mean_difference": 0.09, "mean_absolute_difference_as_percent_of_the_mean_size": 0.0, "mean_absolute_difference_in_changes_between_members_as_percent_of_their_mean_size": 0.7}, "PBEsol against r²SCAN": {"on_each_member's_sign": {"agree": 2, "disagree": 0}, "on_each_pair's_order": {"agree": 1, "disagree": 0}, "mean_difference": 0.01, "mean_absolute_difference_as_percent_of_the_mean_size": 0.0, "mean_absolute_difference_in_changes_between_members_as_percent_of_their_mean_size": 6.0}}}, {"quantity": "shift from free C2H2's C bonded to H and C, in eV", "methods_and_checks": ["Plane-wave PAW DFT in VASP 6.6.1, as the difference of total energies with and without a core hole, corrected on a surface for the hole's periodic images. Each functional takes the same structure, which r²SCAN+rVV10 in our DFT code relaxed, mostly from a learned potential's proposal. Each element's binding energies are tied to one measured line, so the functionals' agreement on their size shows little, and it's their changes between members that test them. The runs have a frozen core, and on our test molecules r²SCAN's 2p shifts of Al, Si, P and S were on average 6 to 7% larger than all-electron PySCF's, by up to 0.6 eV, and some metals' were off by as large a share or more. A small shift whose initial- and final-state parts nearly cancel can be off by a larger one. A member with unlike atoms of an element gives the sort that its note names. Unless the quantity names an element, that atom can be of another element from one member to the next, as the one that binds comes first. Outside metals each face has its own zero, its vacuum level, so a change of binding energy between faces includes that of their potentials, and spectra wouldn't show it as it stands. Members can differ in their site and coverage, and their own records have the known errors."], "members": [{"member": "α-cristobalite SiO₂(101) with 4.9 single silanols per nm²", "note": "1s of C in C2H2, bonded to H and C, and to Si of the surface; counted from free C2H2's C bonded to H and C; its sort is unchecked against measurements", "r²SCAN": -1.81, "HSE06": -1.77, "PBEsol": -1.82}, {"member": "amorphous SiO₂ with 4.1 OH per nm²", "note": "1s of C in C2H2, bonded to H and C, and to O of the surface; counted from free C2H2's C bonded to H and C; its sort is unchecked against measurements", "r²SCAN": 1.19, "HSE06": 1.25, "PBEsol": 1.0}], "agreement": {"margin": 0.1, "all methods": {"on_each_member's_sign": {"agree": 2, "disagree": 0}, "on_each_pair's_order": {"agree": 1, "disagree": 0}}, "HSE06 against r²SCAN": {"on_each_member's_sign": {"agree": 2, "disagree": 0}, "on_each_pair's_order": {"agree": 1, "disagree": 0}, "mean_difference": 0.05, "mean_absolute_difference_as_percent_of_the_mean_size": 3.3, "mean_absolute_difference_in_changes_between_members_as_percent_of_their_mean_size": 0.7}, "PBEsol against r²SCAN": {"on_each_member's_sign": {"agree": 2, "disagree": 0}, "on_each_pair's_order": {"agree": 1, "disagree": 0}, "mean_difference": -0.1, "mean_absolute_difference_as_percent_of_the_mean_size": 6.7, "mean_absolute_difference_in_changes_between_members_as_percent_of_their_mean_size": 6.0}}}, {"quantity": "shift from the substrate's own line, of a surface atom that the species has changed, in eV", "methods_and_checks": ["Plane-wave PAW DFT in VASP 6.6.1, as the difference of total energies with and without a core hole, corrected on a surface for the hole's periodic images. Each functional takes the same structure, which r²SCAN+rVV10 in our DFT code relaxed, mostly from a learned potential's proposal. Each element's binding energies are tied to one measured line, so the functionals' agreement on their size shows little, and it's their changes between members that test them. The runs have a frozen core, and on our test molecules r²SCAN's 2p shifts of Al, Si, P and S were on average 6 to 7% larger than all-electron PySCF's, by up to 0.6 eV, and some metals' were off by as large a share or more. A small shift whose initial- and final-state parts nearly cancel can be off by a larger one. A member with unlike atoms of an element gives the sort that its note names. Unless the quantity names an element, that atom can be of another element from one member to the next, as the one that binds comes first. Outside metals each face has its own zero, its vacuum level, so a change of binding energy between faces includes that of their potentials, and spectra wouldn't show it as it stands. Members can differ in their site and coverage, and their own records have the known errors."], "members": [{"member": "α-cristobalite SiO₂(101) with 4.9 single silanols per nm²", "note": "2p3/2 of surface Si bonded to 3 O, and to C of the species; its sort is unchecked against measurements", "r²SCAN": -0.62, "HSE06": -0.61, "PBEsol": -0.58}, {"member": "amorphous SiO₂ with 4.1 OH per nm²", "note": "1s of surface O bonded to Si, and to C of the species; its sort is unchecked against measurements", "r²SCAN": 0.49, "HSE06": 0.51, "PBEsol": 0.54}], "agreement": {"margin": 0.1, "all methods": {"on_each_member's_sign": {"agree": 2, "disagree": 0}, "on_each_pair's_order": {"agree": 1, "disagree": 0}}, "HSE06 against r²SCAN": {"on_each_member's_sign": {"agree": 2, "disagree": 0}, "on_each_pair's_order": {"agree": 1, "disagree": 0}, "mean_difference": 0.015, "mean_absolute_difference_as_percent_of_the_mean_size": 2.7, "mean_absolute_difference_in_changes_between_members_as_percent_of_their_mean_size": 0.9}, "PBEsol against r²SCAN": {"on_each_member's_sign": {"agree": 2, "disagree": 0}, "on_each_pair's_order": {"agree": 1, "disagree": 0}, "mean_difference": 0.045, "mean_absolute_difference_as_percent_of_the_mean_size": 8.1, "mean_absolute_difference_in_changes_between_members_as_percent_of_their_mean_size": 0.9}}}]}